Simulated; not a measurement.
{"material": "amorphous SiO₂/largely crystalline HfO₂ with an oxide layer of 75% Pa and 25% B", "family": "dipole layers between amorphous silica and largely crystalline hafnia", "design": {"dopant": "B", "codopant": "Pa", "share": 75}, "added_cations_1e14_per_cm2": {"B": 1.81, "Pa": 5.44}, "method": "Learned potentials made this structure. NEP89 quenched the two films, and PET-MAD relaxed them, and then, with every mass set to 25 u, melted the middle of the stack at 5000 K, held it at 3200 K for 4.5 ps, cooled it to 1400 K in 9 ps and then to 100 K, and relaxed it. r²SCAN at 500 eV (PAW, Γ point, dipole correction) then relaxed it for up to 12 steps, towards 0.12 eV/Å. Atoms tagged 0 stayed where the potentials put them, and those tagged 2 moved as one body. The undoped stacks' and crystalline oxides' values were calculated beforehand in the DFT code, with the same PAW files. A threshold shift is the vacuum step of a blank, which is the same stack with a layer of HfO₂, less this stack's.", "check_against_measurements": "This method missed its check: for six elements, differences between mean shifts were 0.32 V off, where 0.25 was allowed and predicting no change gives 0.44. That supports a large change's direction, and not its size. The other quantities are unchecked. No measured shift was compared for B. No measured shift was compared for Pa.", "limits": "There is no silicon channel, gate metal or fixed charge, and the layer was put at the interface by hand. The potentials have no explicit long-range electrostatics. PET-MAD's energies favour large dipoles more than r²SCAN's do, so it probably exaggerates differences between layers. The slab's free faces can set its gap. The melt's height is fixed by an assumed volume for each oxide, which the added thickness mostly repeats.", "note": "This is one small glass. Its step scatters from glass to glass by 0.6 to 1.2 V, depending on the layer, so only the mean of many is a prediction. A state's shares are as the DFT code divides it among the atoms, and another division would give other shares.", "zero_of_the_shifts": "The blank only adds HfO₂ to HfO₂, which should shift nothing, yet its vacuum step lies 0.26 ± 0.05 V from that of the stack with no layer, for an unknown cause. So the zero of these shifts is unsure by about that much, and those from the blank were mostly more negative than the measured ones. This layer's mean shift is negative from the blank and positive from the stack with no layer, so the calculation doesn't show which way it moves a threshold.", "threshold_shift_of_all_cells_V": {"mean": -0.244, "standard_error": 0.064, "cells": 126, "mean_from_the_stack_with_no_layer": 0.022}, "r2SCAN": {"vacuum_step_hafnia_less_silica_eV": -1.536, "slab_gap_eV": 2.375, "highest_filled_state_shares": {"O": 0.75, "Si": 0.01, "Hf": 0.01, "Pa": 0.23, "B": 0.0}, "lowest_empty_state_shares": {"O": 0.09, "Si": 0.0, "Hf": 0.0, "Pa": 0.91, "B": 0.0}, "threshold_shift_V": 0.769, "largest_force_left_eV_per_angstrom": 0.084, "dopants": {"B": {"effective_coordination_number": 3.49, "oxygen_bond_angstrom": 1.42, "share_of_its_oxygens_on_Si": 0.29, "share_of_its_oxygens_on_Hf": 0.43}, "Pa": {"effective_coordination_number": 5.05, "oxygen_bond_angstrom": 2.161, "share_of_its_oxygens_on_Si": 0.28, "share_of_its_oxygens_on_Hf": 0.62}}, "Si_O_Si_bridges": 43, "oxygens_on_one_Si": 10, "O_O_bonds": 0}, "structure_from_the_learned_potentials": {"cell_angstrom": [10.5, 10.5, 30.0], "elements": "O Si Si O O Si Si O O Si O O O O O O Si Si O O O O O Si O O O O O Si O O Si Si Si O O O O O Si O Si O O Si O Si O O O O O O Si Si Si O Si O Si O O O O O Si Si Si O O O O O Hf O O O O O Hf O Hf O Hf O O O O Hf O O O O O Hf O Hf Hf O Hf O O Hf Hf O O O O Hf O O Hf O O Hf Hf O Hf Hf O Hf Hf O O O Hf O O O O Hf O Hf O O Hf Hf O O O O O O O O O O O Pa O O Pa Pa O B O Pa Pa O O O B O O O Pa O O O", "tags": "10001001011011011111001100001111101001110010110010011001110010110010011122221221212122121122222112222121121211221221121211111121211221122211111111111111111111111111111111", "positions_angstrom": [[1.436, 2.87, 11.052], [0.858, 0.258, 6.807], [0.683, 7.931, 6.459], [0.767, 7.976, 8.089], [6.915, 2.326, 13.227], [5.648, 7.048, 6.714], [1.409, 3.101, 6.872], [3.611, 5.543, 15.699], [6.904, 7.275, 5.662], [3.678, 0.741, 11.26], [0.555, 8.772, 12.55], [8.52, 2.298, 8.335], [4.795, 1.69, 11.911], [6.509, 10.354, 12.309], [2.857, 6.079, 8.179], [4.215, 9.727, 10.999], [4.352, 4.936, 14.354], [6.384, 1.42, 12.041], [7.785, 6.646, 13.929], [2.078, 8.735, 10.139], [10.346, 3.455, 6.614], [1.143, 9.414, 5.925], [2.359, 0.736, 12.219], [10.002, 9.606, 11.654], [4.306, 6.373, 6.058], [8.108, 4.556, 7.113], [7.948, 8.412, 7.746], [8.141, 2.042, 5.862], [8.54, 9.005, 11.86], [7.892, 2.79, 9.756], [0.708, 2.681, 13.384], [1.765, 5.77, 10.782], [6.625, 6.447, 12.819], [8.178, 8.204, 6.126], [6.988, 9.111, 11.413], [1.36, 10.481, 8.33], [1.685, 6.778, 5.931], [3.302, 1.493, 9.868], [6.666, 9.314, 9.806], [2.87, 8.074, 12.511], [8.206, 0.493, 6.415], [6.148, 6.028, 7.862], [6.682, 2.816, 14.763], [6.993, 0.261, 7.51], [9.79, 5.666, 11.937], [3.363, 8.34, 10.995], [1.627, 2.932, 8.459], [8.802, 3.104, 6.938], [10.109, 9.433, 10.047], [5.395, 8.51, 7.443], [6.852, 3.969, 9.364], [8.967, 3.595, 10.682], [3.998, 6.983, 10.344], [9.749, 0.4, 6.929], [2.838, 5.842, 6.585], [2.512, 2.897, 9.788], [8.589, 5.174, 10.973], [7.198, 5.326, 11.79], [6.639, 9.308, 8.178], [1.596, 1.596, 6.239], [1.031, 1.68, 12.167], [2.412, 4.269, 6.299], [6.274, 7.773, 11.949], [7.166, 1.667, 10.627], [9.667, 7.594, 5.936], [8.064, 9.692, 5.42], [3.038, 5.769, 9.77], [0.899, 9.18, 9.18], [7.376, 5.182, 8.43], [8.408, 5.912, 9.495], [8.026, 3.74, 14.994], [3.5, 4.189, 9.858], [4.6, 6.729, 22.768], [4.27, 8.478, 24.579], [3.121, 10.229, 24.153], [7.078, 4.979, 24.533], [6.604, 1.607, 15.811], [9.523, 8.482, 24.576], [7.121, 10.232, 22.574], [3.164, 1.465, 20.437], [0.457, 1.479, 23.047], [6.555, 5.897, 16.622], [5.714, 4.978, 23.055], [5.919, 8.464, 20.858], [3.124, 3.228, 24.151], [1.826, 4.984, 24.529], [1.739, 5.071, 17.469], [7.127, 6.723, 22.572], [5.793, 10.337, 18.803], [7.22, 10.15, 20.362], [4.597, 3.229, 22.76], [4.596, 10.232, 22.769], [9.848, 6.732, 22.763], [1.825, 1.479, 24.519], [9.522, 4.984, 24.58], [1.952, 10.267, 20.432], [7.789, 7.839, 17.353], [8.377, 6.729, 24.156], [5.712, 1.481, 23.058], [9.52, 1.475, 24.575], [8.375, 3.23, 24.161], [6.035, 6.802, 18.758], [1.872, 3.233, 22.567], [1.935, 3.13, 20.484], [7.185, 6.776, 20.428], [7.127, 3.229, 22.575], [3.211, 8.626, 20.449], [9.848, 3.233, 22.771], [0.632, 1.447, 20.961], [9.73, 1.544, 19.269], [9.842, 10.229, 22.758], [7.081, 8.479, 24.525], [10.297, 4.937, 18.773], [1.872, 10.226, 22.566], [1.876, 6.728, 22.567], [7.118, 3.149, 20.42], [9.395, 8.226, 18.522], [4.266, 1.483, 24.579], [1.439, 10.08, 17.07], [3.124, 6.728, 24.154], [0.775, 3.002, 18.878], [4.652, 1.522, 19.052], [1.876, 6.949, 20.423], [9.5, 4.37, 17.036], [0.916, 5.02, 20.774], [0.568, 7.001, 18.951], [0.463, 4.983, 23.052], [3.508, 4.135, 19.853], [1.828, 8.481, 24.523], [5.918, 3.088, 18.818], [0.766, 8.561, 20.983], [8.375, 10.228, 24.155], [7.078, 1.483, 24.534], [1.578, 6.503, 16.009], [9.236, 1.702, 17.287], [4.268, 4.975, 24.574], [0.461, 8.482, 23.048], [5.71, 8.48, 23.055], [5.302, 3.709, 14.858], [5.826, 1.462, 20.875], [6.322, 4.971, 20.944], [8.712, 6.186, 19.225], [10.069, 9.404, 16.829], [3.344, 6.589, 18.937], [8.489, 10.244, 18.725], [0.392, 4.89, 14.778], [8.312, 1.364, 20.671], [1.388, 7.056, 13.957], [8.923, 3.539, 19.62], [3.937, 4.63, 17.87], [2.286, 8.279, 16.648], [5.256, 5.973, 13.52], [4.433, 8.473, 18.639], [8.506, 5.815, 15.717], [10.186, 6.879, 16.527], [1.598, 8.025, 13.012], [0.619, 10.396, 18.926], [8.036, 10.438, 16.235], [1.136, 4.97, 12.72], [3.099, 4.522, 13.377], [1.364, 1.243, 16.038], [3.134, 10.333, 18.411], [6.497, 7.138, 17.343], [5.436, 8.067, 16.899], [3.684, 2.665, 17.594], [7.559, 9.233, 14.931], [10.27, 2.599, 15.585], [9.285, 1.091, 14.747], [8.429, 8.443, 20.371], [10.272, 0.701, 11.894]]}, "structure_after_r2SCAN": {"cell_angstrom": [10.5, 10.5, 30.0], "elements": "O Si Si O O Si Si O O Si O O O O O O Si Si O O O O O Si O O O O O Si O O Si Si Si O O O O O Si O Si O O Si O Si O O O O O O Si Si Si O Si O Si O O O O O Si Si Si O O O O O Hf O O O O O Hf O Hf O Hf O O O O Hf O O O O O Hf O Hf Hf O Hf O O Hf Hf O O O O Hf O O Hf O O Hf Hf O Hf Hf O Hf Hf O O O Hf O O O O Hf O Hf O O Hf Hf O O O O O O O O O O O Pa O O Pa Pa O B O Pa Pa O O O B O O O Pa O O O", "tags": "10001001011011011111001100001111101001110010110010011001110010110010011122221221212122121122222112222121121211221221121211111121211221122211111111111111111111111111111111", "positions_angstrom": [[1.429, 2.918, 11.035], [0.858, 0.258, 6.807], [0.683, 7.931, 6.459], [0.767, 7.976, 8.089], [6.901, 2.427, 13.147], [5.648, 7.048, 6.714], [1.409, 3.101, 6.872], [3.547, 5.6, 15.624], [6.904, 7.275, 5.662], [3.667, 0.778, 11.251], [0.558, 8.864, 12.56], [8.52, 2.298, 8.335], [4.771, 1.746, 11.897], [6.455, 10.402, 12.297], [2.857, 6.079, 8.179], [4.2, 9.769, 10.979], [4.312, 5.005, 14.288], [6.358, 1.465, 12.008], [7.752, 6.682, 13.917], [2.064, 8.734, 10.149], [10.346, 3.455, 6.614], [1.143, 9.414, 5.925], [2.346, 0.788, 12.212], [9.995, 9.66, 11.638], [4.306, 6.373, 6.058], [8.108, 4.556, 7.113], [7.948, 8.412, 7.746], [8.141, 2.042, 5.862], [8.528, 9.093, 11.873], [7.892, 2.792, 9.753], [0.674, 2.725, 13.355], [1.758, 5.806, 10.784], [6.605, 6.501, 12.79], [8.178, 8.204, 6.126], [6.98, 9.172, 11.41], [1.36, 10.481, 8.33], [1.685, 6.778, 5.931], [3.295, 1.519, 9.854], [6.665, 9.344, 9.802], [2.868, 8.148, 12.516], [8.206, 0.493, 6.415], [6.148, 6.028, 7.862], [6.652, 2.894, 14.686], [6.993, 0.261, 7.51], [9.781, 5.7, 11.906], [3.366, 8.374, 10.993], [1.627, 2.932, 8.459], [8.802, 3.104, 6.938], [10.101, 9.434, 10.04], [5.395, 8.51, 7.443], [6.852, 3.969, 9.364], [8.946, 3.603, 10.701], [3.996, 7.011, 10.347], [9.749, 0.4, 6.929], [2.838, 5.842, 6.585], [2.519, 2.928, 9.778], [8.57, 5.189, 10.966], [7.174, 5.364, 11.774], [6.639, 9.308, 8.178], [1.596, 1.596, 6.239], [1.019, 1.727, 12.137], [2.412, 4.269, 6.299], [6.274, 7.821, 11.92], [7.151, 1.663, 10.597], [9.667, 7.594, 5.936], [8.064, 9.692, 5.42], [3.034, 5.797, 9.773], [0.899, 9.18, 9.18], [7.376, 5.182, 8.43], [8.407, 5.914, 9.486], [7.988, 3.829, 14.949], [3.504, 4.217, 9.864], [4.52, 6.826, 22.666], [4.19, 8.575, 24.477], [3.041, 10.326, 24.051], [6.998, 5.076, 24.431], [6.55, 1.676, 15.717], [9.443, 8.579, 24.474], [7.041, 10.329, 22.471], [3.061, 1.552, 20.326], [0.377, 1.576, 22.945], [6.411, 5.975, 16.562], [5.634, 5.075, 22.952], [5.823, 8.562, 20.745], [3.044, 3.325, 24.049], [1.746, 5.081, 24.427], [1.723, 5.154, 17.437], [7.047, 6.82, 22.469], [5.693, 10.444, 18.717], [7.131, 10.244, 20.25], [4.517, 3.326, 22.658], [4.516, 10.328, 22.666], [9.768, 6.829, 22.661], [1.745, 1.576, 24.417], [9.442, 5.081, 24.478], [1.855, 10.35, 20.331], [7.722, 7.883, 17.198], [8.297, 6.826, 24.054], [5.632, 1.578, 22.956], [9.44, 1.572, 24.473], [8.295, 3.327, 24.059], [5.962, 6.946, 18.664], [1.792, 3.33, 22.465], [1.834, 3.212, 20.39], [7.1, 6.874, 20.33], [7.047, 3.326, 22.473], [3.108, 8.719, 20.332], [9.768, 3.33, 22.669], [0.536, 1.532, 20.855], [9.639, 1.614, 19.156], [9.761, 10.326, 22.656], [7.001, 8.576, 24.423], [10.215, 5.01, 18.696], [1.792, 10.323, 22.464], [1.796, 6.825, 22.464], [7.028, 3.248, 20.321], [9.329, 8.292, 18.418], [4.186, 1.58, 24.477], [1.358, 10.136, 16.968], [3.044, 6.825, 24.052], [0.672, 3.081, 18.783], [4.55, 1.623, 18.955], [1.802, 7.039, 20.323], [9.441, 4.44, 16.954], [0.826, 5.11, 20.672], [0.49, 7.091, 18.864], [0.382, 5.08, 22.95], [3.414, 4.211, 19.772], [1.748, 8.578, 24.421], [5.813, 3.212, 18.724], [0.676, 8.65, 20.883], [8.295, 10.325, 24.053], [6.998, 1.58, 24.432], [1.513, 6.544, 15.942], [9.178, 1.784, 17.182], [4.188, 5.072, 24.472], [0.381, 8.58, 22.946], [5.63, 8.577, 22.953], [5.27, 3.786, 14.778], [5.731, 1.572, 20.771], [6.243, 5.071, 20.839], [8.62, 6.272, 19.104], [10.003, 9.446, 16.734], [3.305, 6.672, 18.876], [8.396, 10.315, 18.609], [0.387, 4.901, 14.739], [8.212, 1.452, 20.554], [1.352, 7.06, 13.874], [8.829, 3.628, 19.525], [3.904, 4.734, 17.817], [2.208, 8.325, 16.573], [5.214, 6.061, 13.473], [4.358, 8.584, 18.558], [8.381, 5.902, 15.75], [10.117, 6.916, 16.466], [1.586, 8.076, 12.977], [0.524, 10.47, 18.823], [7.959, 10.492, 16.15], [1.105, 4.985, 12.688], [3.08, 4.575, 13.295], [1.288, 1.296, 15.949], [3.052, 10.413, 18.313], [6.386, 7.247, 17.252], [5.358, 8.196, 16.814], [3.592, 2.78, 17.514], [7.468, 9.349, 14.811], [10.214, 2.681, 15.517], [9.183, 1.192, 14.704], [8.338, 8.528, 20.256], [10.26, 0.762, 11.84]]}, "run_times": ["melt and quench of 2 cells with the learned potential PET-MAD, 64 runs (170 atoms): 2,174 to 5,826 s each on 4 vCPUs (AMD EPYC, Intel Xeon).", "r²SCAN relaxation, 128 runs (170 atoms): 224 to 2,794 s each on 16 vCPUs (AMD EPYC, Intel Xeon).", "HSE06 single point, 4 runs (170 atoms): 547 to 1,471 s each on 16 vCPUs (AMD EPYC, Intel Xeon)."]}